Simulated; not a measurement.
{"formula": "Ca6CuN", "space_group": "C2/m", "property": "electric field gradients and quadrupole couplings", "method": {"name": "r²SCAN+rVV10", "program": "dft", "known_error": "In our tests on 74 crystals, 83 quadrupole couplings of various elements lay typically 10% from the measured ones, and within 25% four times in five, though small ones can be far off."}, "notes": ["The gradients are for atoms at rest. Vzz is the tensor's principal value of largest size. A coupling is the size of eQVzz/h, for the isotope's tabulated quadrupole moment Q (Stone, IAEA, INDC(NDS)-0833, 2021). A site's number counts its element's sites in the structure's order."], "caution": "Some of these results are doubtful; see the notes after them.", "structure": {"cell": {"a": 6.802, "b": 11.387, "c": 6.552, "beta": 106.24}, "sites": [["Ca", "4i", 0.2518, 0, 0.7031], ["Ca", "8j", 0.1973, 0.3481, 0.7391], ["Cu", "2a", 0, 0, 0], ["N", "2d", 0, 0.5, 0.5]], "relaxed_in": "r²SCAN+rVV10", "starting_structure": "a calculated one from the Alexandria database"}, "values": {"sites": {"Ca1": {"Vzz_1e21_V_per_m2": -6.16, "asymmetry": 0.05, "isotope": "43Ca", "quadrupole_coupling_size_MHz": 6.08, "highest_NQR_line_MHz": 1.3}, "Ca2": {"Vzz_1e21_V_per_m2": -3.24, "asymmetry": 0.52, "isotope": "43Ca", "quadrupole_coupling_size_MHz": 3.2, "highest_NQR_line_MHz": 0.666}, "Cu": {"Vzz_1e21_V_per_m2": 2.5, "asymmetry": 0.33, "Vzz_axis": "at 38° to its shortest bond (to Ca)", "isotope": "63Cu", "quadrupole_coupling_size_MHz": 13.3, "highest_NQR_line_MHz": 6.78}, "N": {"Vzz_1e21_V_per_m2": 0.39, "asymmetry": 0.75, "isotope": "14N", "quadrupole_coupling_size_MHz": 0.19, "highest_NQR_line_MHz": 0.179}}}, "ground_state": {"method": "r²SCAN+rVV10", "program": "dft", "energy_above_hull_meV_per_atom": 81, "magnetic_order": "none"}, "notes_on_the_results": {"notes": ["By Löwdin's projections, Cu's d orbitals hold 9.78 electrons, and dxy + dx²−y² − (dxz + dyz)/2 − dz² is +0.02, with z along the axis of Vzz. These counts move charge from anions to cations, so they compare only between sites with like neighbours, and to about 0.03 electron. A positive imbalance makes Vzz more positive, but uneven p orbitals, which aren't counted, often outweigh it.", "At Ca1, Ca2 and N, a coarser mesh of k-points may change the gradient by up to a quarter, or by 0.04 × 10²¹ V/m² where it is small."]}, "run_times": {"this_property": ["r²SCAN+rVV10 single point with electric field gradients, 2 runs (8 atoms): 27 s (768 k-points) and 52 s (1,728 k-points) on 16 vCPUs (Intel Xeon).", "r²SCAN+rVV10 single point (8 atoms, 378 k-points): 7 s on 16 vCPUs (AMD EPYC).", "Together these used 23 vCPU-minutes."]}}